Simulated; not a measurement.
{"formula": "K2UCl5", "space_group": "Pnma", "property": "magnetic ground state among collinear orders", "method": {"name": "r²SCAN+U (U = 1 eV on uranium)", "program": "dft", "known_error": "On oxides and halides of Ce and uranium we have tested it on only two measured magnets, which are too few to give its error."}, "notes": ["The moments are spins alone, and a site's is that within a sphere whose radius is about 0.4 of its atom's shortest bond.", "The values with spin–orbit coupling rest on a further run, with no atom moved and the spins started along c. All the others leave it out.", "The moments on uranium are the spins alone, without the orbital moment, which opposes the spin and is usually as large or larger. The real moments on uranium, and their order, may be quite different, or they may vanish.", "In our tests on UO₂, CeO₂ and CeF₃, the gap in r²SCAN+U was about 1 to 3 eV too narrow (against the measured gaps in Chen and Kaltsoyannis, J. Phys. Chem. C 126, 11426, 2022; Lukens et al., Chemical Science, 2023; and Itoh et al., Journal of Luminescence, 2009).", "With spin–orbit coupling a gap in r²SCAN+U is usually too narrow, so it needn't be nearer the real one than the gap without."], "caution": "Some of these results are doubtful; see the notes after them.", "values": {"magnetic_order": "ferromagnetic", "kind_of_order_is_decided_in_this_method": false, "net_moment_μB_per_formula_unit": 3.0, "magnetisation_T": 0.15, "site_moments_μB": {"U": 2.73}, "with_spin_orbit": {"sizes_of_spin_moments_μB": {"U": 2.62}, "net_spin_moment_μB_per_formula_unit": 2.9}, "without_it_on_the_same_k_points": {"sizes_of_spin_moments_μB": {"U": 2.73}, "net_spin_moment_μB_per_formula_unit": 3.0}, "list_of_orders": [{"order": "spins opposed in none of the U–U pairs at 4.57 Å and half at 6.98 Å", "energy_meV_per_magnetic_atom": -0.2}, {"order": "spins opposed in none of the U–U pairs at 4.57 Å and all at 6.98 Å", "energy_meV_per_magnetic_atom": -0.1}, {"order": "parallel spins", "energy_meV_per_magnetic_atom": 0}, {"order": "spins opposed in half of the U–U pairs at 4.57 Å and none at 6.98 Å", "energy_meV_per_magnetic_atom": 0.5}, {"order": "spins opposed in all of the U–U pairs at 4.57 Å and none at 6.98 Å", "energy_meV_per_magnetic_atom": 1.1}]}, "structure": {"cell": {"a": 12.808, "b": 8.807, "c": 8.019}, "sites": [["K", "8d", 0.1724, 0.0044, 0.0452], ["U", "4c", 0.0049, 0.25, 0.5764], ["Cl", "4c", 0.0069, 0.25, 0.9292], ["Cl", "4c", 0.1804, 0.25, 0.3669], ["Cl", "4c", 0.2927, 0.25, 0.8286], ["Cl", "8d", 0.0827, 0.5434, 0.6631]], "relaxed_in": "r²SCAN+U (U = 1 eV on uranium)", "starting_structure": "a calculated one from the Materials Project"}, "ground_state": {"method": "r²SCAN+U", "program": "dft", "energy_above_hull_meV_per_atom": 0}, "notes_on_the_results": {"notes": ["By their coarse meshes of k-points, the list's energies can be several meV off.", "The magnetic order is undecided, since the lowest states are too close to rank with confidence. One of them has opposed spins and no net moment, and the values are for another.", "This is the lowest state found from ten collinear starts. The list's distances and energies, per U, are from rougher runs with fewer k-points, on the structure relaxed from parallel spins. The differences below zero are too small for those runs to tell, and weren't followed up. In the rougher runs, an opposed order at +1.1 meV per U has a gap in r²SCAN+U that is 0.16 eV wider than parallel spins'. The list leaves out further states, from +0.5 up.", "The electrons with a U may settle in several states, and this is the lowest that a search found in this cell.", "The ground state's band edges weren't searched for again with spin–orbit coupling, so its gap with that may be too wide."]}}